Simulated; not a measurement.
{"formula": "YInSeS", "space_group": "P-6m2", "property": "band gap under pressure", "method": {"name": "r²SCAN+rVV10, from cells of slightly less and more volume with the shape and atoms relaxed, at 0 K", "program": "dft", "known_error": "In our tests of r²SCAN on nine mostly stiff crystals without moments, the gap's dE/d ln V was on average 1.0 eV from the measured one and its dE/dP 7 meV per GPa, though a soft crystal's error per GPa can be many times that."}, "caution": "Some of these results are doubtful; see the notes after them.", "structure": {"cell": {"a": 4.017, "c": 15.207}, "sites": [["Y", "2g", 0, 0, 0.2426], ["In", "1c", "1/3", "2/3", 0], ["In", "1f", "2/3", "1/3", 0.5], ["Se", "2h", "1/3", "2/3", 0.3517], ["S", "2i", "2/3", "1/3", 0.1453]], "relaxed_in": "r²SCAN+rVV10", "starting_structure": "a calculated one from the Open Quantum Materials Database"}, "values": {"gap_slope_with_pressure_meV_per_GPa": -50.0, "gap_slope_with_log_volume_eV": 2.27, "least_direct_gap_slope_with_log_volume_eV": null, "hydrostatic_bulk_modulus_GPa": 45.5}, "ground_state": {"method": "r²SCAN+rVV10", "program": "dft", "energy_above_hull_meV_per_atom": 73, "band_gap_eV": 0.93, "magnetic_order": "none"}, "notes_on_the_results": {"notes": ["With 2% less and more volume (steps of 0.02 in ln V), and the shape and atoms relaxed, the pressure changes by +0.95 and −0.87 GPa, which is a bulk modulus of 45.5 GPa. Each 1% of volume changes a by 0.35% and c by 0.29%.", "The r²SCAN+rVV10 gap changes by −47 meV when squeezed and by +44 meV when stretched, so dE/d ln V is 2.27 eV and dE/dP is −50.0 meV per GPa.", "The least direct gap changes by −44 meV when squeezed and by +30 meV when stretched. Those make no single slope. The squeezed side alone gives a dE/d ln V of 2.20 eV and the stretched side 1.48, and neither counts as a result.", "The remaining notes are on the crystal's structure and ground state.", "At its size, the gap in r²SCAN+rVV10 is typically 20 to 40% too narrow, by our tests, and can be under half the real one."]}, "run_times": {"this_property": ["r²SCAN+rVV10 relaxation in a fixed cell, 5 runs (8 atoms, 243 k-points): from 6 s (1 step) to 11 s (4 steps) on 16 vCPUs (AMD EPYC), summing to 41 s.", "r²SCAN+rVV10 single point with band energies, 3 runs (8 atoms, 128 k-points): from 13 s (bands at 27 k-points) to 14 s (bands at 25 k-points) on 4 vCPUs (AMD EPYC), summing to 40 s.", "Together these used 14 vCPU-minutes."]}}